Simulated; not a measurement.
{"formula": "Pd4Sn3Si", "space_group": "Pm", "property": "Bader charges", "method": {"name": "r²SCAN, with Bader's analysis of the density", "program": "our DFT code", "known_error": "In our tests on over 100 crystals, our DFT code's and VASP's mean charges of an element differed by 0.01 e in the median, and by about 0.3 e at most, in perchlorates, where our DFT code's match a calculation with all the electrons."}, "notes": ["Sites are numbered by element in the order of the structure's list, and are given only where an element's atoms differ by 0.05 e or more.", "A Bader charge is not an oxidation state: in a salt it's usually smaller, and in an alloy it also counts how the atoms share the space.", "Our own script averages the atoms' charges, and gives any maximum of the density on a bond between two like atoms of a non-metal or metalloid to those atoms.", "Electrons between the atoms, as in an electride, count as an atom's unless the density has a maximum there.", "The values leave out spin–orbit coupling."], "values": {"mean_charges_e": {"Pd": -0.58, "Sn": 0.59, "Si": 0.58}, "charges_of_unlike_sites_e": {"Pd1": -0.62, "Pd2": -0.52, "Pd3": -0.59, "Pd4": -0.6, "Sn1": 0.62, "Sn2": 0.65, "Sn3": 0.49}, "mean_basin_volumes_Å3": {"Pd": 18.7, "Sn": 19.3, "Si": 14.3}}, "structure": {"cell": {"a": 6.157, "b": 3.695, "c": 6.461, "beta": 90.17}, "sites": [["Pd", "1a", 0, 0, 0], ["Pd", "1a", 0.4485, 0, 0.1043], ["Pd", "1b", -0.0026, 0.5, 0.5846], ["Pd", "1b", 0.4684, 0.5, 0.4554], ["Sn", "1a", 0.297, 0, 0.7031], ["Sn", "1a", 0.7865, 0, 0.3648], ["Sn", "1b", 0.6843, 0.5, 0.8756], ["Si", "1b", 0.1747, 0.5, 0.2062]], "relaxed_in": "r²SCAN", "starting_structure": "a calculated one from the Open Quantum Materials Database"}, "ground_state": {"method": "r²SCAN", "program": "our DFT code", "energy_above_hull_meV_per_atom": 35, "magnetic_order": "none"}, "run_times": {"this_property": ["Our DFT code, r²SCAN single point with Bader charges (8 atoms, 560 k-points): 25 s on 16 vCPUs (AMD EPYC)."]}}